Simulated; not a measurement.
{"formula": "AlSiP3", "space_group": "Pnma", "property": "refractive index and optical absorption", "method": {"name": "r²SCAN by independent particles, moved to HSE06's gap, without excitons, local fields, phonons or spin–orbit coupling", "program": "dft", "known_error": "In our tests on 54 crystals with direct gaps over 1.2 eV, it missed the refractive index measured below the gap by 3% on average, while Abbe numbers were about a quarter too high, and absorption near the edge was often only half the measured."}, "notes": ["Coordinates of k are in the reciprocal axes of the conventional cell."], "caution": "Some of these results are doubtful; see the notes after them.", "values": {"refractive_index_at_long_wavelengths": 3.39, "electronic_permittivity": 11.5, "refractive_index_at_589_nm": 3.86, "refractive_index_at_589_nm_by_polarisation": {"along a": 3.87, "along b": 3.9, "along c": 3.8}, "birefringence_at_long_wavelengths": 0.091, "birefringence_at_589_nm": 0.1, "abbe_number": null, "onset_of_direct_absorption_at_1_per_μm_eV": 2.3, "onset_above_band_gap_eV": 1.42, "onset_of_direct_absorption_at_10_per_μm_eV": 2.83, "direct_absorption_at_589_nm_per_μm": 0.36, "efficiency_of_an_ideal_solar_cell_0.5_μm_thick_by_direct_absorption_percent": 5.3}, "structure": {"cell": {"a": 5.887, "b": 9.886, "c": 6.113}, "sites": [["Al", "4a", 0, 0, 0], ["Si", "4c", 0.0001, 0.25, 0.4378], ["P", "4c", 0.1136, 0.25, 0.0878], ["P", "8d", 0.1101, 0.0588, 0.6069]], "relaxed_in": "r²SCAN", "starting_structure": "a measured one from the Crystallography Open Database"}, "ground_state": {"method": "r²SCAN", "program": "dft", "energy_above_hull_meV_per_atom": 12, "magnetic_order": "none"}, "notes_on_the_results": {"notes": ["Every transition is moved up by 0.39 eV, which makes the least direct gap 1.90 eV, as in HSE06. The band gap in HSE06 is 0.87 eV, and without phonons nothing is absorbed between the two.", "The transition across r²SCAN's least direct gap, at a point near k = (0, 0.2, 0), is forbidden or nearly so: its Kane energy 2|p|²/m is under 0.01 eV. The first transition at that point whose mean Kane energy is 1 eV or more lies 1.33 eV higher.", "Direct absorption that is under 1 per μm, but can still matter in a thick piece, begins at the least direct gap of 1.90 eV.", "The polarisations' onsets lie close together: their spread, from where one reaches 1 per μm to where all do, is 0.04 eV.", "Up to 9 eV, the mean ε₂, smoothed, has a peak of 24 at 4.6 eV.", "Light of 589 nm lies above the direct gap, so the index there is the real part of a complex one, which we haven't tested and which can change fast with the wavelength. The mean index rises by 0.4726 from 656 to 486 nm, for an Abbe number of 6.1, which doesn't count, since the crystal absorbs at or near those wavelengths.", "Sunlight (AM1.5G) offers 52.1 mA/cm² above the band gap of 0.87 eV, of which a film 500 nm thick on a mirror, with no reflection at its front, absorbs 10.6. With only the radiative loss of a perfect absorber with that gap, a film's efficiency would be 5.3%. That counts only direct absorption. With so indirect a gap a real film also absorbs with a phonon's help, as silicon does, and could be far more efficient.", "The onsets share the error of HSE06's gap. In our tests on 27 semiconductors to which it gave under 1 eV, HSE06 missed the measured gap by 0.2 eV on average.", "The remaining notes are on the crystal's structure and ground state.", "At its size, the gap in r²SCAN is typically 20 to 40% too narrow, by our tests, and can be under half the real one."]}, "run_times": {"this_property": ["HSE06 single point with band energies (20 atoms, 75 k-points, bands at 6 k-points): 2.1 min on 16 vCPUs (AMD EPYC).", "r²SCAN single point with independent-particle optics, 2 runs (20 atoms, 90 k-points): 22 s (1 k-point for the optics, 31 empty bands) and 10 min (71 empty bands) on 4 vCPUs (AMD EPYC).", "Together these used 77 vCPU-minutes."]}}